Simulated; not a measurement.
{"material": "amorphous SiO₂/largely crystalline HfO₂ with an oxide layer of 75% Pa and 25% Nb", "family": "dipole layers between amorphous silica and largely crystalline hafnia", "design": {"dopant": "Nb", "codopant": "Pa", "share": 75}, "added_cations_1e14_per_cm2": {"Nb": 1.81, "Pa": 5.44}, "method": "Learned potentials made this structure. NEP89 quenched the two films, and PET-MAD relaxed them, and then, with every mass set to 25 u, melted the middle of the stack at 5000 K, held it at 3200 K for 4.5 ps, cooled it to 1400 K in 9 ps and then to 100 K, and relaxed it. r²SCAN at 500 eV (PAW, Γ point, dipole correction) then relaxed it for up to 12 steps, towards 0.12 eV/Å. Atoms tagged 0 stayed where the potentials put them, and those tagged 2 moved as one body. The undoped stacks' and crystalline oxides' values were calculated beforehand in the DFT code, with the same PAW files. A threshold shift is the vacuum step of a blank, which is the same stack with a layer of HfO₂, less this stack's.", "check_against_measurements": "This method missed its check: for six elements, differences between mean shifts were 0.32 V off, where 0.25 was allowed and predicting no change gives 0.44. That supports a large change's direction, and not its size. The other quantities are unchecked. No measured shift was compared for Nb. No measured shift was compared for Pa.", "limits": "There is no silicon channel, gate metal or fixed charge, and the layer was put at the interface by hand. The potentials have no explicit long-range electrostatics. PET-MAD's energies favour large dipoles more than r²SCAN's do, so it probably exaggerates differences between layers. The slab's free faces can set its gap. The melt's height is fixed by an assumed volume for each oxide, which the added thickness mostly repeats.", "note": "This is one small glass. Its step scatters from glass to glass by 0.6 to 1.2 V, depending on the layer, so only the mean of many is a prediction. A state's shares are as the DFT code divides it among the atoms, and another division would give other shares.", "zero_of_the_shifts": "The blank only adds HfO₂ to HfO₂, which should shift nothing, yet its vacuum step lies 0.26 ± 0.05 V from that of the stack with no layer, for an unknown cause. So the zero of these shifts is unsure by about that much, and those from the blank were mostly more negative than the measured ones. This layer's mean shift is negative from the blank and positive from the stack with no layer, so the calculation doesn't show which way it moves a threshold.", "threshold_shift_of_all_cells_V": {"mean": -0.155, "standard_error": 0.06, "cells": 128, "mean_from_the_stack_with_no_layer": 0.11}, "r2SCAN": {"vacuum_step_hafnia_less_silica_eV": -1.283, "slab_gap_eV": 3.117, "highest_filled_state_shares": {"O": 0.94, "Si": 0.01, "Hf": 0.04, "Nb": 0.0, "Pa": 0.01}, "lowest_empty_state_shares": {"O": 0.09, "Si": 0.0, "Hf": 0.0, "Nb": 0.01, "Pa": 0.89}, "threshold_shift_V": -0.134, "largest_force_left_eV_per_angstrom": 0.098, "dopants": {"Nb": {"effective_coordination_number": 4.77, "oxygen_bond_angstrom": 1.924, "share_of_its_oxygens_on_Si": 0.67, "share_of_its_oxygens_on_Hf": 0.0}, "Pa": {"effective_coordination_number": 5.82, "oxygen_bond_angstrom": 2.188, "share_of_its_oxygens_on_Si": 0.42, "share_of_its_oxygens_on_Hf": 0.45}}, "Si_O_Si_bridges": 38, "oxygens_on_one_Si": 20, "O_O_bonds": 0}, "structure_from_the_learned_potentials": {"cell_angstrom": [10.5, 10.5, 30.0], "elements": "O O O O O O Si O O O O O Si Si O O Si O O Si O O Si Si O O O Si O Si Si O O O O O Si O O O Si O O Si Si Si O Si Si Si Si Si O O Si Si O O O O O Si O O Si O O O O O O O Hf O Hf Hf O Hf Hf Hf O Hf O O O O O O O Hf Hf O Hf Hf O O O O Hf O O O Hf O O O O Hf O O O O O Hf O O O Hf Hf Hf O Hf O O O Hf Hf O O O O O O O O O O Hf Hf O O O Hf O O O O O O O Nb O Pa Nb O Pa O O O Pa O O O O Pa Pa O O Pa O O O", "tags": "1101110100001111010000111111010101100110101000101111100111111001100000012111212122221221212121112122112121121112211121111222212211221222212111221111111111111111111111111111", "positions_angstrom": [[8.256, 4.697, 10.881], [7.965, 7.21, 11.834], [5.738, 10.232, 6.322], [10.293, 9.385, 18.941], [8.525, 0.199, 13.778], [4.601, 1.31, 10.543], [6.43, 6.566, 7.55], [4.134, 6.065, 15.291], [1.25, 0.537, 7.435], [0.655, 1.933, 5.315], [3.642, 8.702, 6.76], [6.142, 5.999, 9.072], [1.549, 3.602, 16.391], [5.232, 7.001, 10.014], [10.05, 1.318, 9.119], [6.128, 0.763, 14.645], [0.728, 7.141, 7.951], [2.207, 1.785, 9.518], [9.621, 7.134, 5.405], [8.644, 1.46, 8.29], [10.139, 5.967, 7.709], [3.02, 0.403, 5.642], [3.406, 5.21, 11.494], [7.018, 10.089, 14.079], [0.548, 10.218, 11.458], [4.387, 2.212, 13.039], [10.344, 6.109, 11.614], [5.435, 5.235, 15.811], [0.461, 9.756, 5.21], [2.39, 9.971, 14.589], [0.999, 1.764, 8.472], [4.654, 6.256, 11.316], [2.16, 6.698, 7.299], [0.767, 7.489, 9.512], [1.607, 4.069, 20.893], [4.944, 6.432, 6.836], [1.363, 0.512, 5.819], [7.787, 2.565, 9.164], [8.341, 9.801, 11.236], [7.773, 0.113, 8.063], [3.436, 0.694, 9.645], [8.379, 9.39, 5.893], [2.767, 5.346, 12.963], [7.14, 9.61, 6.95], [4.124, 10.233, 6.7], [3.674, 7.267, 7.471], [6.395, 2.948, 11.425], [10.28, 2.947, 6.3], [1.119, 6.736, 10.878], [7.236, 8.638, 11.55], [1.982, 9.486, 11.65], [7.797, 3.153, 10.686], [2.184, 5.59, 10.496], [0.056, 8.493, 7.356], [9.87, 8.713, 5.903], [4.836, 2.552, 11.553], [5.116, 9.594, 17.045], [1.785, 7.88, 11.838], [3.926, 3.774, 11.029], [8.775, 2.743, 15.368], [6.435, 9.275, 12.809], [9.252, 5.818, 6.352], [8.962, 2.128, 6.838], [6.097, 8.309, 10.433], [8.789, 5.82, 11.944], [9.746, 4.379, 5.709], [3.961, 7.389, 9.066], [6.796, 8.162, 7.614], [7.65, 5.815, 6.758], [4.055, 0.388, 8.193], [0.745, 3.134, 7.615], [2.871, 9.851, 10.351], [5.178, 6.612, 23.26], [6.67, 4.528, 19.729], [1.613, 0.194, 19.267], [8.694, 5.435, 19.491], [5.177, 2.728, 24.734], [6.943, 8.257, 20.632], [3.427, 4.024, 24.364], [3.397, 8.342, 17.304], [1.678, 2.728, 24.736], [6.929, 9.275, 24.361], [10.428, 0.245, 22.975], [6.927, 2.774, 22.779], [3.444, 9.463, 19.042], [5.18, 7.98, 24.731], [5.177, 10.42, 24.786], [5.182, 1.96, 21.005], [3.425, 2.773, 22.779], [1.631, 5.405, 19.354], [3.428, 9.274, 24.361], [7.248, 9.535, 18.733], [6.925, 4.024, 24.363], [10.44, 2.91, 20.639], [5.356, 9.522, 20.587], [10.46, 1.454, 19.154], [3.428, 0.246, 22.972], [1.628, 1.538, 21.133], [8.675, 6.61, 23.261], [10.431, 8.025, 22.775], [8.675, 9.376, 20.886], [3.795, 4.521, 19.844], [10.428, 9.272, 24.362], [10.446, 6.724, 19.187], [3.429, 5.497, 22.974], [6.749, 6.23, 15.676], [7.204, 1.604, 19.102], [1.677, 6.61, 23.259], [10.342, 4.272, 19.15], [8.737, 4.047, 20.998], [2.034, 4.224, 17.784], [8.678, 7.979, 24.732], [8.677, 10.421, 24.79], [7.066, 2.856, 20.69], [7.316, 8.963, 15.181], [1.745, 7.084, 16.897], [10.428, 2.772, 22.781], [8.79, 0.281, 19.422], [10.424, 8.121, 20.64], [3.274, 2.818, 20.675], [8.388, 4.786, 17.488], [5.179, 1.361, 23.261], [3.429, 8.023, 22.777], [1.677, 5.17, 24.787], [5.177, 5.17, 24.788], [5.162, 5.694, 19.008], [1.677, 1.36, 23.263], [8.679, 2.73, 24.736], [3.181, 6.934, 19.052], [2.832, 3.574, 15.398], [8.674, 5.17, 24.79], [6.926, 5.496, 22.974], [1.703, 6.848, 21.14], [6.931, 8.025, 22.776], [1.677, 7.979, 24.73], [6.93, 0.248, 22.973], [1.678, 10.42, 24.789], [3.42, 8.168, 20.665], [10.426, 4.024, 24.365], [1.632, 9.35, 20.77], [5.177, 6.932, 21.006], [8.672, 6.828, 21.118], [8.679, 1.362, 23.264], [10.425, 5.496, 22.976], [0.345, 7.27, 14.675], [5.213, 4.681, 17.303], [1.757, 9.786, 17.368], [0.026, 1.538, 13.476], [7.106, 6.947, 19.025], [0.78, 10.04, 14.907], [9.537, 0.62, 12.132], [0.51, 4.694, 15.668], [8.712, 4.98, 15.566], [9.933, 1.306, 15.322], [3.188, 1.533, 19.108], [6.907, 8.131, 16.999], [5.897, 3.977, 14.893], [8.962, 7.317, 16.716], [9.299, 10.485, 16.585], [5.235, 0.478, 18.769], [8.724, 1.529, 21.124], [5.172, 1.81, 17.274], [8.714, 5.261, 13.471], [8.889, 2.215, 11.456], [4.615, 2.196, 15.161], [2.106, 6.276, 14.769], [3.148, 0.676, 15.305], [2.675, 10.008, 12.996], [0.124, 8.613, 16.605], [2.964, 8.556, 15.195], [0.767, 2.164, 16.373], [5.056, 7.186, 17.537]]}, "structure_after_r2SCAN": {"cell_angstrom": [10.5, 10.5, 30.0], "elements": "O O O O O O Si O O O O O Si Si O O Si O O Si O O Si Si O O O Si O Si Si O O O O O Si O O O Si O O Si Si Si O Si Si Si Si Si O O Si Si O O O O O Si O O Si O O O O O O O Hf O Hf Hf O Hf Hf Hf O Hf O O O O O O O Hf Hf O Hf Hf O O O O Hf O O O Hf O O O O Hf O O O O O Hf O O O Hf Hf Hf O Hf O O O Hf Hf O O O O O O O O O O Hf Hf O O O Hf O O O O O O O Nb O Pa Nb O Pa O O O Pa O O O O Pa Pa O O Pa O O O", "tags": "1101110100001111010000111111010101100110101000101111100111111001100000012111212122221221212121112122112121121112211121111222212211221222212111221111111111111111111111111111", "positions_angstrom": [[8.394, 4.449, 11.037], [7.881, 6.902, 11.973], [5.738, 10.232, 6.322], [10.455, 8.784, 19.083], [8.646, -0.216, 13.967], [4.611, 1.241, 10.576], [6.43, 6.566, 7.55], [4.258, 5.772, 15.581], [1.25, 0.537, 7.435], [0.655, 1.933, 5.315], [3.642, 8.702, 6.76], [6.142, 5.999, 9.072], [1.692, 3.205, 16.494], [5.208, 6.947, 10.028], [10.055, 1.314, 9.107], [6.282, 0.443, 14.804], [0.728, 7.141, 7.951], [2.21, 1.752, 9.523], [9.621, 7.134, 5.405], [8.644, 1.46, 8.29], [10.139, 5.967, 7.709], [3.02, 0.403, 5.642], [3.407, 5.091, 11.545], [7.13, 9.705, 14.295], [0.591, 10.076, 11.525], [4.519, 1.937, 13.165], [10.344, 6.068, 11.667], [5.53, 4.844, 16.008], [0.461, 9.756, 5.21], [2.515, 9.615, 14.7], [0.999, 1.764, 8.472], [4.627, 6.136, 11.286], [2.16, 6.698, 7.299], [0.778, 7.394, 9.527], [1.771, 3.426, 21.106], [4.944, 6.432, 6.836], [1.363, 0.512, 5.819], [7.792, 2.498, 9.236], [8.394, 9.484, 11.416], [7.773, 0.113, 8.063], [3.438, 0.66, 9.662], [8.379, 9.39, 5.893], [2.851, 5.256, 13.05], [7.14, 9.61, 6.95], [4.124, 10.233, 6.7], [3.674, 7.267, 7.471], [6.412, 2.84, 11.52], [10.28, 2.947, 6.3], [1.126, 6.632, 10.893], [7.237, 8.37, 11.706], [2.043, 9.362, 11.695], [7.834, 2.95, 10.798], [2.156, 5.43, 10.567], [0.056, 8.493, 7.356], [9.87, 8.713, 5.903], [4.867, 2.397, 11.676], [5.251, 9.069, 17.219], [1.86, 7.756, 11.803], [3.918, 3.621, 11.223], [8.927, 2.398, 15.531], [6.485, 8.955, 13.017], [9.252, 5.818, 6.352], [8.962, 2.128, 6.838], [6.1, 8.194, 10.558], [8.85, 5.609, 12.083], [9.746, 4.379, 5.709], [3.961, 7.389, 9.066], [6.796, 8.162, 7.614], [7.65, 5.815, 6.758], [4.055, 0.388, 8.193], [0.745, 3.134, 7.615], [2.894, 9.818, 10.399], [5.342, 5.94, 23.453], [6.83, 3.912, 19.881], [1.778, -0.406, 19.478], [8.857, 4.824, 19.672], [5.341, 2.056, 24.926], [7.093, 7.632, 20.839], [3.591, 3.352, 24.556], [3.564, 7.815, 17.481], [1.842, 2.056, 24.928], [7.093, 8.603, 24.554], [10.592, -0.427, 23.168], [7.091, 2.102, 22.972], [3.632, 8.907, 19.229], [5.344, 7.308, 24.924], [5.341, 9.748, 24.978], [5.343, 1.332, 21.142], [3.59, 2.101, 22.971], [1.79, 4.808, 19.596], [3.592, 8.602, 24.554], [7.329, 8.99, 18.948], [7.089, 3.352, 24.556], [10.595, 2.281, 20.845], [5.46, 8.816, 20.845], [10.619, 0.84, 19.358], [3.592, -0.426, 23.164], [1.804, 0.89, 21.324], [8.84, 5.938, 23.454], [10.595, 7.353, 22.967], [8.841, 8.74, 21.047], [3.939, 3.913, 20.01], [10.592, 8.6, 24.555], [10.602, 6.106, 19.388], [3.593, 4.825, 23.167], [6.886, 5.783, 15.922], [7.366, 1.025, 19.288], [1.841, 5.938, 23.452], [10.511, 3.65, 19.376], [8.885, 3.418, 21.184], [2.146, 3.787, 17.906], [8.842, 7.307, 24.925], [8.841, 9.749, 24.983], [7.228, 2.249, 20.882], [7.364, 8.574, 15.406], [1.859, 6.686, 17.021], [10.592, 2.1, 22.974], [8.938, -0.322, 19.608], [10.586, 7.49, 20.824], [3.432, 2.212, 20.88], [8.62, 4.352, 17.605], [5.343, 0.689, 23.453], [3.593, 7.351, 22.969], [1.841, 4.498, 24.979], [5.341, 4.498, 24.98], [5.317, 5.111, 19.217], [1.841, 0.688, 23.456], [8.843, 2.058, 24.929], [3.31, 6.364, 19.226], [2.982, 3.231, 15.509], [8.838, 4.498, 24.982], [7.09, 4.824, 23.166], [1.863, 6.198, 21.34], [7.095, 7.353, 22.968], [1.841, 7.307, 24.923], [7.094, -0.424, 23.166], [1.842, 9.748, 24.981], [3.624, 7.576, 20.852], [10.59, 3.352, 24.558], [1.799, 8.7, 20.939], [5.342, 6.246, 21.184], [8.832, 6.183, 21.316], [8.844, 0.69, 23.457], [10.589, 4.824, 23.168], [0.509, 6.951, 14.842], [5.306, 4.174, 17.452], [1.959, 9.297, 17.541], [0.072, 1.22, 13.618], [7.315, 6.37, 19.207], [0.915, 9.719, 15.083], [9.546, 0.336, 12.266], [0.66, 4.298, 15.767], [8.9, 4.651, 15.7], [10.036, 0.928, 15.465], [3.34, 0.96, 19.295], [7.054, 7.635, 17.213], [5.943, 3.638, 15.006], [9.112, 6.907, 16.828], [9.455, 10.076, 16.761], [5.36, -0.044, 18.919], [8.876, 0.89, 21.316], [5.276, 1.259, 17.425], [8.861, 5.04, 13.618], [8.835, 1.895, 11.558], [4.754, 1.831, 15.291], [2.236, 5.904, 14.942], [3.334, 0.3, 15.397], [2.72, 9.762, 13.096], [0.281, 8.245, 16.719], [3.038, 8.173, 15.29], [0.928, 1.759, 16.461], [5.252, 6.697, 17.835]]}, "run_times": ["melt and quench of 2 cells with the learned potential PET-MAD, 64 runs (172 atoms): 2,257 to 5,533 s each on 4 vCPUs (AMD EPYC, Intel Xeon).", "r²SCAN relaxation, 128 runs (172 atoms): 308 to 2,374 s each on 16 vCPUs (AMD EPYC, Intel Xeon).", "HSE06 single point, 4 runs (172 atoms): 555 to 691 s each on 16 vCPUs (AMD EPYC)."]}